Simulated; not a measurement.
{"formula": "CuMgSi2O6", "space_group": "C2/c", "property": "magnetic ground state among collinear orders", "method": {"name": "r²SCAN", "program": "dft", "known_error": "On insulators without a U in our tests, it told rightly whether a magnet has a net moment or is an antiferromagnet in 124 of 135, missed measured ordered moments by 0.4 μB on average, and gave an order to 9 of 22 that really have none. Its competing phases and elements may have used any of our builds. Put on one zero, their energies agreed within 0.13 meV per atom in nine of ten, but about one magnetic run in fifty ended in another state."}, "notes": ["The moments are spins alone, and a site's is that within a sphere whose radius is about 0.4 of its atom's shortest bond.", "A label such as O1 counts that element's sites, in the structure's order."], "caution": "Some of these results are doubtful; see the notes after them.", "structure": {"cell": {"a": 9.467, "b": 9.096, "c": 4.936, "beta": 104.25}, "sites": [["Cu", "4e", 0, 0.0995, 0.25], ["Mg", "4e", 0, 0.7324, 0.25], ["Si", "8f", 0.203, 0.4106, 0.2961], ["O", "8f", 0.1193, 0.0976, 0.6273], ["O", "8f", 0.1224, 0.2723, 0.1334], ["O", "8f", 0.1518, 0.4431, 0.5897]], "relaxed_in": "r²SCAN", "starting_structure": "a calculated one from the Alexandria database"}, "values": {"magnetic_order": "antiferromagnetic", "kind_of_order_is_decided_in_this_method": true, "net_moment_μB_per_formula_unit": 0.0, "site_moments_μB": {"Cu": [0.72, -0.72], "O1": [0.08, -0.08]}, "list_of_orders": [{"order": "the ground state's order (spins opposed in none of the Cu–Cu pairs at 3.06 Å, all at 5.50 Å and all at 6.56 Å)", "energy_meV_per_magnetic_atom": -2.2}, {"order": "spins opposed in none of the Cu–Cu pairs at 3.06 Å, half at 5.50 Å and half at 6.56 Å", "energy_meV_per_magnetic_atom": -1.1}, {"order": "spins opposed in half of the Cu–Cu pairs at 3.06 Å, all at 5.50 Å and half at 6.56 Å", "energy_meV_per_magnetic_atom": -0.7}, {"order": "parallel spins", "energy_meV_per_magnetic_atom": 0}, {"order": "spins opposed in all of the Cu–Cu pairs at 3.06 Å, all at 5.50 Å and none at 6.56 Å", "energy_meV_per_magnetic_atom": 0.5}]}, "ground_state": {"method": "r²SCAN", "program": "dft", "energy_above_hull_meV_per_atom": 64}, "notes_on_the_results": {"notes": ["By their coarse meshes of k-points, the list's energies can be several meV off.", "In a separate calculation of its elastic constants at 0 K, a strain lowered the structure's energy, so it came out mechanically unstable. These values are for it undistorted.", "The crystal's relaxation moved far from the starting structure.", "Another structure of this formula, one from the Materials Project in space group Pbca, lies 42 meV per atom below the crystal.", "Spins are parallel out to 4.94 Å, and opposed in all of the Cu–Cu pairs at 5.50 Å and in all at 6.46 Å. The spins form alternating (100) layers, 4.6 Å apart.", "This is the lowest state found from 16 collinear starts. The list's distances and energies, per Cu, are from rougher runs with fewer k-points, on the structure relaxed from parallel spins. With the full k-points, and relaxed only where that promised a gain, this state lies 2.2 meV per Cu below parallel spins. Relaxing this order promised next to no gain, so its structure is the one to which the parallel start relaxed. The list leaves out further states, from +0.4 up.", "Without a U, the gap in r²SCAN of a compound with moments on an open d shell can be several times too narrow."]}}